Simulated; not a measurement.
{"formula": "Tl3Cd2UTe6", "space_group": "C2/m", "property": "magnetic ground state among collinear orders", "method": {"name": "r²SCAN+rVV10", "program": "dft", "known_error": "On compounds of Ce, Yb and the actinides in our tests, it told rightly whether a magnet has a net moment or is an antiferromagnet in 29 of 41, and gave moments to 30 of 43 that have no magnetic order. Its competing phases and elements may have used any of our builds. Put on one zero, their energies agreed within 0.13 meV per atom in nine of ten, but about one magnetic run in fifty ended in another state."}, "notes": ["The moments are spins alone, and a site's is that within a sphere whose radius is about 0.4 of its atom's shortest bond.", "A label such as Te1 counts that element's sites, in the structure's order.", "The values with spin–orbit coupling rest on a further run, with no atom moved and the spins started along c. All the others leave it out. A small change in an actinide's spin doesn't show that the coupling matters little.", "A partly filled 5f shell has several states in r²SCAN, and a calculation can end in one that is up to 0.1 eV per atom above the lowest, with another gap and another ranking of the magnetic orders.", "The moments on uranium are the spins alone, without the orbital moment, which opposes the spin and is usually as large or larger. The real moments on uranium, and their order, may be quite different, or they may vanish.", "The fillings of the 5f orbitals in these states weren't compared, so some of the difference between them may not be a coupling of the spins."], "caution": "Some of these results are doubtful; see the notes after them.", "values": {"magnetic_order": "antiferromagnetic", "kind_of_order_is_decided_in_this_method": true, "net_moment_μB_per_formula_unit": 0.0, "site_moments_μB": {"U": [1.87, -1.87], "Te1": [0.07, -0.07], "Te2": [0.08, -0.08]}, "with_spin_orbit": {"sizes_of_spin_moments_μB": {"U": 1.66}}, "without_it_on_the_same_k_points": {"sizes_of_spin_moments_μB": {"U": 1.87}}, "list_of_orders": [{"order": "the ground state's order (spins opposed in none of the U–U pairs at 7.47 Å, none at 7.49 Å and all at 8.44 Å)", "energy_meV_per_magnetic_atom": -37}, {"order": "spins opposed in all of the U–U pairs at 7.47 Å, half at 7.49 Å and none at 8.44 Å", "energy_meV_per_magnetic_atom": -30}, {"order": "spins opposed in none of the U–U pairs at 7.47 Å, all at 7.49 Å and all at 8.44 Å", "energy_meV_per_magnetic_atom": -29}, {"order": "spins opposed in none of the U–U pairs at 7.47 Å, all at 7.49 Å and none at 8.44 Å", "energy_meV_per_magnetic_atom": -25}, {"order": "parallel spins", "energy_meV_per_magnetic_atom": 0}]}, "structure": {"cell": {"a": 7.467, "b": 12.993, "c": 8.409, "beta": 106.96}, "sites": [["Tl", "2a", 0, 0, 0], ["Tl", "4g", 0, 0.3335, 0], ["Cd", "4h", 0, 0.1667, 0.5], ["U", "2d", 0, 0.5, 0.5], ["Te", "4i", 0.2444, 0, 0.7197], ["Te", "8j", 0.2377, 0.3355, 0.7143]], "relaxed_in": "r²SCAN+rVV10", "starting_structure": "a calculated one from the Alexandria database"}, "ground_state": {"method": "r²SCAN+rVV10", "program": "dft", "energy_above_hull_meV_per_atom": 48}, "notes_on_the_results": {"notes": ["By their coarse meshes of k-points, the list's energies can be several meV off.", "Spins are parallel out to 7.49 Å, and opposed in all of the U–U pairs at 8.41 Å and in all at 9.48 Å. The spins form alternating (001) layers, 8.0 Å apart. With its spins parallel, the net moment is 1.00 μB per formula unit, which counts the spin outside the spheres too.", "This is the lowest state found from seven collinear starts. The list's distances and energies, per U, are from rougher runs with fewer k-points, on the structure relaxed from parallel spins. With the two compared states relaxed and with the full k-points, this state lies 39 meV per U below parallel spins. The list leaves out further states, from −23 up. In the list, the state at 0 is a metal.", "The ground state's band edges weren't searched for again with spin–orbit coupling, so its gap with that may be too wide.", "In r²SCAN+rVV10, a gap as narrow as this crystal's is often half the real one, or less."]}}